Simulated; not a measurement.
{"formula": "Ti3Ir2Pt", "space_group": "Cmmm", "property": "magnetic moments under pressure", "method": {"name": "r²SCAN, from cells of slightly less and more volume with the shape and atoms relaxed, at 0 K", "program": "dft", "known_error": "In our tests of r²SCAN on three strongly magnetic metals, the net moment's fall with pressure was within 12% of the measured one in two of them, but three times too small in YFe₂, and in 29 crystals whose d ln m/d ln V was 1 or more, another meta-GGA found no magnetic order in half, and typically differed by a factor of two in the rest."}, "notes": ["The values leave out spin–orbit coupling."], "caution": "The crystal's structure or ground state is in some doubt; see the notes after the results.", "structure": {"cell": {"a": 4.078, "b": 12.209, "c": 3.622}, "sites": [["Ti", "2a", 0, 0, 0], ["Ti", "4i", 0, 0.3313, 0], ["Ir", "4j", 0, 0.1658, 0.5], ["Pt", "2c", 0.5, 0, 0.5]], "relaxed_in": "r²SCAN", "starting_structure": "a calculated one from the Alexandria database"}, "values": {"log_moment_slope_with_log_volume": 1.35, "hydrostatic_bulk_modulus_GPa": 233}, "ground_state": {"method": "r²SCAN", "program": "dft", "energy_above_hull_meV_per_atom": 38, "magnetic_order": "antiferromagnetic"}, "notes_on_the_results": {"notes": ["With 2% less and more volume (steps of 0.02 in ln V), and the shape and atoms relaxed, in the same magnetic order, the pressure changes by +4.86 and −4.44 GPa, which is a bulk modulus of 233 GPa. Each 1% of volume changes a by 0.35%, b by 0.33% and c by 0.32%.", "The integral of the spin density's size, which is 0.22 μB per atom, changes by −2.74% when squeezed and by +2.67% when stretched, so d ln m/d ln V is 1.35.", "The remaining notes are on the crystal's structure and ground state.", "DFT often gives a metal weak moments that the real one lacks, so this one's may not be real."]}, "run_times": {"this_property": ["r²SCAN relaxation in a fixed cell, 6 runs (12 atoms, 480 k-points, spin-polarised): from 35 s (1 step) to 2.9 min (4 steps) on 16 vCPUs (Intel Xeon), summing to 7.5 min."]}}